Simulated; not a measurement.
{"formula": "Pb3SnTe4", "space_group": "P4/mmm", "property": "Bader charges", "method": {"name": "r²SCAN+rVV10, with Bader's analysis of the density", "program": "our DFT code", "known_error": "In our tests on over 100 crystals, our DFT code's and VASP's mean charges of an element differed by 0.01 e in the median, and by about 0.3 e at most, in perchlorates, where our DFT code's match a calculation with all the electrons."}, "notes": ["A Bader charge is not an oxidation state: in a salt it's usually smaller, and in an alloy it also counts how the atoms share the space.", "Our own script averages the atoms' charges, and gives any maximum of the density on a bond between two like atoms of a non-metal or metalloid to those atoms.", "The values leave out spin–orbit coupling.", "The remaining notes are on the crystal's structure and ground state.", "Without spin–orbit coupling, the gap in r²SCAN+rVV10 of a compound of Pb, Bi or Po can be far wider than the real one, as it is in PbTe and Bi₂Te₃.", "With spin–orbit coupling a gap in r²SCAN+rVV10 is usually too narrow, so it needn't be nearer the real one than the gap without."], "structure": {"cell": {"a": 4.563, "c": 12.904}, "sites": [["Pb", "1a", 0, 0, 0], ["Pb", "2h", 0.5, 0.5, 0.2508], ["Sn", "1b", 0, 0, 0.5], ["Te", "1c", 0.5, 0.5, 0], ["Te", "1d", 0.5, 0.5, 0.5], ["Te", "2g", 0, 0, 0.2534]], "relaxed_in": "r²SCAN+rVV10", "starting_structure": "a calculated one from the Materials Project"}, "values": {"mean_charges_e": {"Pb": 0.76, "Sn": 0.71, "Te": -0.75}, "mean_basin_volumes_Å3": {"Pb": 27.4, "Sn": 26.7, "Te": 39.9}}, "ground_state": {"method": "r²SCAN+rVV10", "program": "our DFT code", "energy_above_hull_meV_per_atom": 5, "magnetic_order": "none"}, "run_times": {"this_property": ["Our DFT code, r²SCAN+rVV10 single point with Bader charges (8 atoms, 128 k-points): 18 s on 4 vCPUs (Intel Xeon)."]}}